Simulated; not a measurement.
{"formula": "LaBeH5", "space_group": "Imm2", "property": "orbital make-up of the electronic states", "method": {"name": "r²SCAN, with Löwdin's projections of the states", "program": "our DFT code", "known_error": "In our tests on 61 crystals, our DFT code and VASP agreed within 0.05 eV on a centre and 1 point on a share nine times in ten, but another choice of orbitals often changes a share by 10 to 60% of itself, and typically moves a centre by 0.1 eV, or by 0.3 for an early metal's d and 0.7 for a metal's p."}, "notes": ["Our DFT code projects the states on free atoms' orbitals, made orthogonal by Löwdin's method, and our own script averages over energy, so counts and shares are approximate.", "A shell's centre is the mean energy of the middle 80% of its filled states, over all its element's atoms, and its marks are the means around their 10% and 90% points. Its count includes its share of the bonds, so a formally empty shell has one too.", "Energies are from the Fermi level, and states are counted down to −12 eV, or −17 for La 5d. A shell may have gaps between its marks, so its centre is a mean and needn't be a level. Weight in a distant band can pull a mark far out, and the centre too.", "Densities of states are of both spins, and are converged to about 5%, except beside narrow peaks and in dips. Those at the Fermi level are averaged over about 0.1 eV, so beside a steep edge they take in its tail.", "The rest of the states lies in shells that aren't named, such as most elements' outer s, or in no orbital, as between the atoms. Most metals' empty p shells aren't projected on, so their neighbours' counts and shares take in part of that weight.", "The d shell of La is wide enough to take in part of the neighbours' states, so its weight in the filled states and at the Fermi level can be too high.", "The f shell of La is empty in the free atom, so its count is mixed in from other states, and its weight in the filled states and at the Fermi level depends much on the projection."], "values": {"filled_shells": {"La 5d": {"electrons_per_atom": 1.7, "centre_eV": -5.62, "lower_mark_eV": -8.1, "upper_mark_eV": -3.3}, "La 4f": {"electrons_per_atom": 0.3, "centre_eV": -3.49, "lower_mark_eV": -5.8, "upper_mark_eV": -1.4}, "H 1s": {"electrons_per_atom": 1.1, "centre_eV": -5.5, "lower_mark_eV": -8.4, "upper_mark_eV": -2.7}}, "states_at_the_fermi_level_per_eV_per_atom": 0.038, "mean_states_per_eV_per_atom_in_ranges_from_the_fermi_level": {"−1.5 to 0 eV": 0.019, "−0.3 to 0 eV": 0.013, "0 to 0.3 eV": 0.11, "0 to 1.5 eV": 0.53}, "shares_at_the_fermi_level_percent": {"La 5d": 56, "H 1s": 12, "La 4f": 9, "the rest": 23}, "states_at_the_fermi_level_per_eV_per_atom_of_its_element": {"La 5d": 0.15, "La 4f": 0.024, "H 1s": 0.006}}, "structure": {"cell": {"a": 4.752, "b": 6.491, "c": 3.899}, "sites": [["La", "2a", 0, 0, 0], ["Be", "2b", 0, 0.5, 0.0511], ["H", "2b", 0, 0.5, 0.4287], ["H", "8e", 0.2345, 0.3411, 0.9909]], "relaxed_in": "r²SCAN", "starting_structure": "a calculated one from the Alexandria database"}, "ground_state": {"method": "r²SCAN", "program": "our DFT code", "energy_above_hull_meV_per_atom": 10, "magnetic_order": "none"}, "notes_on_the_results": {"notes": ["Within 1.5 eV of the Fermi level the density of states, per eV and atom and averaged over about 0.1 eV, is highest (2.28) at the upper end of that range. Within 1.5 eV of the Fermi level it is lowest (0.009) at −0.20 eV."]}, "run_times": {"this_property": ["Our DFT code, r²SCAN single point with density of states (7 atoms, 12×12×12 k-mesh, 22×22×22 k-mesh for the density of states): 32 s on 16 vCPUs (Intel Xeon)."]}}